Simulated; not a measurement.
{"formula": "C9H10ClN3O5Ru", "space_group": "P-1", "property": "refractive index and optical absorption", "method": {"name": "r²SCAN+rVV10 by independent particles, moved to HSE06's gap, without excitons, local fields, phonons or spin–orbit coupling", "program": "dft", "known_error": "In our tests on three crystals of molecules or rare-gas atoms the refractive index was 6 to 9% too high, partly because their relaxed cells are denser than the measured ones."}, "notes": ["If this gap lies between the filled and the empty d levels of Ru, excitations within that shell can absorb light far below it.", "The onsets rest on HSE06's gap, which is too narrow in such crystals, and leave out excitons, which lower a real edge and so take back much of that error, or reverse it. In our two tests, that gap lay 0.3 and 0.4 eV above the measured edge of absorption.", "Coordinates of k are in the reciprocal axes of the conventional cell.", "The remaining notes are on the crystal's structure and ground state.", "In a crystal of molecules, the gap in r²SCAN+rVV10 was typically 35 to 45% narrower than by G₀W₀ in our tests."], "values": {"refractive_index_at_long_wavelengths": 1.84, "electronic_permittivity": 3.37, "refractive_index_at_589_nm": 1.9, "refractive_index_at_589_nm_by_polarisation": {"at 31° from c": 1.76, "at 33° from a": 1.88, "at 25° from b": 2.06}, "birefringence_at_long_wavelengths": 0.228, "birefringence_at_589_nm": 0.304, "abbe_number": 15, "onset_of_direct_absorption_at_1_per_μm_eV": 3.59, "onset_above_band_gap_eV": 0.02, "onset_of_direct_absorption_at_10_per_μm_eV": 3.59, "direct_absorption_at_589_nm_per_μm": 0, "efficiency_of_an_ideal_solar_cell_0.5_μm_thick_by_direct_absorption_percent": 0.9}, "structure": {"cell": {"a": 6.824, "b": 7.614, "c": 13.694, "alpha": 75.23, "beta": 90.72, "gamma": 65.28}, "sites": [["Ru", "2i", 0.1848, 0.2892, 0.2524], ["C", "2i", 0.0434, 0.7862, 0.4171], ["C", "2i", 0.0691, 0.2926, 0.1285], ["C", "2i", 0.0865, 0.8837, 0.6335], ["C", "2i", 0.1883, 0.561, 0.1874], ["C", "2i", 0.1926, 0.8394, 0.3673], ["C", "2i", 0.2147, 0.6719, 0.6518], ["C", "2i", 0.36, 0.7559, 0.0952], ["C", "2i", 0.4629, 0.1502, 0.2213], ["C", "2i", 0.4374, 0.2876, 0.9554], ["O", "2i", 0.002, 0.2878, 0.0525], ["O", "2i", 0.035, 0.7234, 0.185], ["O", "2i", 0.2396, 0.3601, 0.7172], ["O", "2i", 0.3647, 0.5602, 0.1459], ["O", "2i", 0.367, 0.9315, 0.7997], ["N", "2i", 0.1101, 0.0445, 0.3362], ["N", "2i", 0.1305, 0.0378, 0.584], ["N", "2i", 0.1281, 0.5609, 0.7016], ["H", "2i", 0.0464, 0.641, 0.4509], ["H", "2i", 0.1416, 0.3052, 0.7579], ["H", "2i", 0.2114, 0.8447, 0.041], ["H", "2i", 0.2666, 0.0268, 0.5512], ["H", "2i", 0.3552, 0.8331, 0.153], ["H", "2i", 0.292, 0.3705, 0.8993], ["H", "2i", 0.3505, 0.7443, 0.3518], ["H", "2i", 0.3712, 0.6097, 0.625], ["H", "2i", 0.4309, 0.3746, 1.0084], ["H", "2i", 0.4351, 0.1467, 0.998], ["Cl", "2i", 0.3355, 0.2793, 0.419]], "relaxed_in": "r²SCAN+rVV10", "starting_structure": "a measured one from the Crystallography Open Database"}, "ground_state": {"method": "r²SCAN+rVV10", "program": "dft", "energy_above_hull_meV_per_atom": 245, "magnetic_order": "none"}, "notes_on_the_results": {"notes": ["Every transition is moved up by 0.85 eV, which makes the least direct gap 3.59 eV, as in HSE06. The band gap in HSE06 is 3.57 eV, and without phonons nothing is absorbed between the two.", "The transition across r²SCAN+rVV10's least direct gap, at the zone-boundary point k = (0, 0.5, 0.5), is allowed: its Kane energy 2|p|²/m is 1.21 eV, as a mean over polarisations.", "Some polarisation reaches 1 per μm at 3.59 eV, and at 4.70 eV all of them do, a spread of 1.10 eV. The first polarisation lies at 30° from b and the last at 37° from c, 79° apart. In between, the strongest absorption falls back to 0.40 per μm, at 4.34 eV.", "Up to 11 eV, the mean ε₂, smoothed by 0.1 eV, has 6 peaks, of which the lowest in energy and the most prominent are 3.2 at 3.7 eV, 1.3 at 4.9 eV, 2.9 at 5.7 eV and 3.3 at 6.8 eV."]}, "run_times": {"this_property": ["HSE06 single point with band energies (58 atoms, 18 k-points, bands at 8 k-points): 60 s on 32 vCPUs (Intel Xeon).", "r²SCAN+rVV10 single point with independent-particle optics (58 atoms, 32 k-points, 16-point k-mesh for the optics, 270 bands, k·p interpolation between the k-points): 1.8 min on 16 vCPUs (Intel Xeon).", "r²SCAN+rVV10 single point with independent-particle optics (58 atoms, 32 k-points, 1 k-point for the optics, 93 empty bands): 75 s on 16 vCPUs (Intel Xeon).", "Together these used 81 vCPU-minutes."]}}